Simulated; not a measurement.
{"formula": "Ba2Pd6ZnP", "space_group": "R-3m", "property": "orbital make-up of the electronic states", "method": {"name": "r²SCAN, with Löwdin's projections of the states", "program": "our DFT code", "known_error": "In our tests on 61 crystals, our DFT code and VASP agreed within 0.05 eV on a centre and 1 point on a share nine times in ten, but another choice of orbitals often changes a share by 10 to 60% of itself, and typically moves a centre by 0.1 eV, or by 0.3 for an early metal's d and 0.7 for a metal's p."}, "notes": ["Our DFT code projects the states on free atoms' orbitals, made orthogonal by Löwdin's method, and our own script averages over energy, so counts and shares are approximate.", "A shell's centre is the mean energy of the middle 80% of its filled states, over all its element's atoms, and its marks are the means around their 10% and 90% points. Its count includes its share of the bonds, so a formally empty shell has one too.", "In our tests against measurement (in arXiv:1505.05245 and arXiv:2007.11150), r²SCAN put the d states of Zn and Cd 1.6 to 3.2 eV too high.", "Energies are from the Fermi level, and states are counted down to −12 eV, or −17 for Ba 5p, Zn 3d and P 3p. A shell may have gaps between its marks, so its centre is a mean and needn't be a level. Weight in a distant band can pull a mark far out, and the centre too.", "Densities of states are of both spins, and are converged to about 5%, except beside narrow peaks and in dips. Those at the Fermi level are averaged over about 0.1 eV, so beside a steep edge they take in its tail.", "The rest of the states lies in shells that aren't named, such as most elements' outer s, or in no orbital, as between the atoms. Most metals' empty p shells aren't projected on, so their neighbours' counts and shares take in part of that weight.", "The empty d shell of Ba is projected on for the shares, and not for the counts.", "The d shell of Ba is wide enough to take in part of the neighbours' states, so its weight at the Fermi level can be too high.", "These states are calculated without spin–orbit coupling, which would split Ba 5p."], "values": {"filled_shells": {"Ba 5p": {"electrons_per_atom": 6.0, "centre_eV": -13.51, "lower_mark_eV": -13.7, "upper_mark_eV": -13.2}, "Pd 4d": {"electrons_per_atom": 9.5, "centre_eV": -2.6, "lower_mark_eV": -4.3, "upper_mark_eV": -1.3}, "Zn 3d": {"electrons_per_atom": 10.0, "centre_eV": -6.84, "lower_mark_eV": -7.1, "upper_mark_eV": -6.3}, "P 3p": {"electrons_per_atom": 3.8, "centre_eV": -4.18, "lower_mark_eV": -6.2, "upper_mark_eV": -0.3}}, "states_at_the_fermi_level_per_eV_per_atom": 0.74, "mean_states_per_eV_per_atom_in_ranges_from_the_fermi_level": {"−1.5 to 0 eV": 0.79, "−0.3 to 0 eV": 0.59, "0 to 0.3 eV": 0.34, "0 to 1.5 eV": 0.31}, "shares_at_the_fermi_level_percent": {"Pd 4d": 54, "P 3p": 19, "Ba 5d": 10, "the rest": 17}, "states_at_the_fermi_level_per_eV_per_atom_of_its_element": {"Ba 5d": 0.36, "Pd 4d": 0.67, "Zn 3d": 0.024, "P 3p": 1.39}}, "structure": {"cell": {"a": 6.45, "c": 17.607}, "sites": [["Ba", "6c", 0, 0, 0.2832], ["Pd", "18h", 0.1407, 0.8593, 0.1147], ["Zn", "3a", 0, 0, 0], ["P", "3b", 0, 0, 0.5]], "relaxed_in": "r²SCAN", "starting_structure": "a calculated one from the Alexandria database"}, "ground_state": {"method": "r²SCAN", "program": "our DFT code", "energy_above_hull_meV_per_atom": 57, "magnetic_order": "none"}, "notes_on_the_results": {"notes": ["Within 1.5 eV of the Fermi level the density of states, per eV and atom and averaged over about 0.1 eV, is highest (2.02) at the lower end of that range. Within 1.5 eV of the Fermi level it is lowest (0.031) at +0.30 eV.", "The remaining notes are on the crystal's structure and ground state.", "The crystal's relaxation began in space group C2/m with 10 atoms in the primitive cell, and ended within 0.03 Å of the higher symmetry of space group R-3m."]}, "run_times": {"this_property": ["Our DFT code, r²SCAN single point with density of states, 2 runs (10 atoms, 294 k-points, 1,859-point k-mesh for the density of states): 59 to 61 s each on 16 vCPUs (AMD EPYC).", "Of these, the runs added for the analysis of the shells (methods run: r²SCAN) used 16 vCPU-minutes.", "Of these, the runs added for the analysis of the Fermi level (methods run: r²SCAN) used 16 vCPU-minutes.", "A calculation may also rest on runs that weren't added for it."]}}